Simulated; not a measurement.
{"formula": "Li4CoCl6", "space_group": "Cc", "property": "Bader charges", "method": {"name": "r²SCAN+U (U = 2.3 eV on Co), with Bader's analysis of the density", "program": "our DFT code", "known_error": "In our tests on over 100 crystals, our DFT code's and VASP's mean charges of an element differed by 0.01 e in the median, and by about 0.3 e at most, in perchlorates, where our DFT code's match a calculation with all the electrons."}, "notes": ["Sites are numbered by element in the order of the structure's list, and are given only where an element's atoms differ by 0.05 e or more.", "A Bader charge is not an oxidation state: in a salt it's usually smaller, and in an alloy it also counts how the atoms share the space.", "Our own script averages the atoms' charges, and gives any maximum of the density on a bond between two like atoms of a non-metal or metalloid to those atoms.", "The remaining notes are on the crystal's structure and ground state.", "In our tests on five chlorides and bromides, the gap in r²SCAN with a U was up to 1.5 eV too narrow.", "r²SCAN+U can choose the wrong magnetic order, or give one to a crystal that really has none."], "caution": "The crystal's structure or ground state is in some doubt; see the notes after the results.", "structure": {"cell": {"a": 11.621, "b": 7.039, "c": 12.3, "beta": 105.71}, "sites": [["Li", "4a", 0, 0.0488, 0], ["Li", "4a", 0.1429, 0.3811, 0.5241], ["Li", "4a", 0.1612, 0.1624, 0.8181], ["Li", "4a", 0.324, 0.2437, 0.1612], ["Co", "4a", 0.397, 0.2776, 0.7437], ["Cl", "4a", 0.0221, 0.2108, 0.6332], ["Cl", "4a", 0.0779, 0.1535, 0.3636], ["Cl", "4a", 0.1544, 0.281, 0.0009], ["Cl", "4a", 0.2759, 0.4938, 0.2809], ["Cl", "4a", 0.3381, -0.0027, 0.8008], ["Cl", "4a", 0.3524, 0.2635, 0.5536]], "relaxed_in": "r²SCAN+U (U = 2.3 eV on Co)", "starting_structure": "a calculated one from the Alexandria database"}, "values": {"mean_charges_e": {"Li": 0.91, "Co": 1.21, "Cl": -0.81}, "charges_of_unlike_sites_e": {"Cl1": -0.9, "Cl2": -0.78, "Cl3": -0.9, "Cl4": -0.76, "Cl5": -0.76, "Cl6": -0.76}, "mean_basin_volumes_Å3": {"Li": 3.9, "Co": 12.6, "Cl": 35.4}}, "ground_state": {"method": "r²SCAN+U", "program": "our DFT code", "energy_above_hull_meV_per_atom": 56, "magnetic_order": "antiferromagnetic"}, "notes_on_the_results": {"notes": ["The remaining notes are on the crystal's structure and ground state.", "The crystal's relaxation moved far from the starting structure."]}, "run_times": {"this_property": ["Our DFT code, r²SCAN+U single point with Bader charges (22 atoms, 96 k-points, spin-polarised): 1.9 min on 16 vCPUs (Intel Xeon)."]}}